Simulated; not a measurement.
{"formula": "CoSb2O4", "space_group": "P4_2/m", "property": "orbital make-up of the electronic states", "method": {"name": "r²SCAN+U (U = 2.3 eV on Co), with Löwdin's projections of the states", "program": "our DFT code", "known_error": "In our tests on eleven compounds of Cr to Ni, VASP's U, which acts on other orbitals than our DFT code's, gave the d states 1 to 9 points more of the valence edge, in one made the lowest empty state another band's, and moved the d states' centre up by up to 0.4 eV and the anion's p down by up to 0.6 in the five where those were compared, while another choice of orbitals often changes a share by 10 to 60% of itself."}, "notes": ["Our DFT code projects the states on free atoms' orbitals, made orthogonal by Löwdin's method, and our own script averages over energy, so counts and shares are approximate.", "A shell's centre is the mean energy of the middle 80% of its filled states, over all its element's atoms, and its marks are the means around their 10% and 90% points. Its count includes its share of the bonds, so a formally empty shell has one too.", "What a shell has below the lowest energy that is counted, as in the 2s bands of N, O and F, is left out, so its count can be short.", "Energies are from the valence-band top, and states are counted down to −12 eV, or −17 for Sb 5s. A shell may have gaps between its marks, so its centre is a mean and needn't be a level. Weight in a distant band can pull a mark far out, and the centre too.", "The U lowers the filled states of the shell that it acts on and raises the empty ones, so these figures depend on its size.", "The shares of the highest filled and the lowest empty state are means over any states that are degenerate with them. Those within 0.3 eV can differ, since a flatter band nearby can outweigh that state.", "The rest of the states lies in shells that aren't named, such as most elements' outer s, or in no orbital, as between the atoms. Most metals' empty p shells aren't projected on, so their neighbours' counts and shares take in part of that weight.", "These states are calculated without spin–orbit coupling, which would split Sb 5p.", "The remaining notes are on the crystal's structure and ground state.", "In our tests on oxides, the gap in r²SCAN with a U missed measured ones by 0.5 eV on average, and was about as often too wide as too narrow.", "r²SCAN+U can choose the wrong magnetic order, or give one to a crystal that really has none.", "With a U, an order of the d orbitals can distort a crystal far more than it really does."], "caution": "The crystal's structure or ground state is in some doubt; see the notes after the results.", "structure": {"cell": {"a": 8.542, "c": 5.962}, "sites": [["Co", "4i", 0, 0.5, 0.246], ["Sb", "4j", 0.165, 0.1722, 0], ["Sb", "4j", 0.3348, 0.6784, 0], ["O", "4j", 0.1384, 0.3985, 0], ["O", "4j", 0.3616, 0.904, 0], ["O", "8k", 0.1771, 0.6799, 0.2483]], "relaxed_in": "r²SCAN+U (U = 2.3 eV on Co)", "starting_structure": "a calculated one from the Materials Project"}, "values": {"filled_shells": {"Co 3d": {"electrons_per_atom": 7.2, "centre_eV": -2.42, "lower_mark_eV": -5.2, "upper_mark_eV": -0.2}, "Sb 5s": {"electrons_per_atom": 1.5, "centre_eV": -6.6, "lower_mark_eV": -9.7, "upper_mark_eV": -1.2}, "Sb 5p": {"electrons_per_atom": 1.6, "centre_eV": -3.88, "lower_mark_eV": -6.0, "upper_mark_eV": -1.0}, "O 2p": {"electrons_per_atom": 5.1, "centre_eV": -3.59, "lower_mark_eV": -6.8, "upper_mark_eV": -1.1}}, "shares_within_0.3_eV_of_the_valence_band_top_percent": {"Co 3d": 59, "O 2p": 32, "Sb 5p": 4, "Sb 5s": 3, "the rest": 2}, "shares_within_0.3_eV_of_the_conduction_band_bottom_percent": {"Sb 5p": 63, "O 2p": 17, "Co 3d": 3, "Sb 5s": 1, "the rest": 16}, "shares_of_the_highest_filled_state_percent": {"Co 3d": 67, "O 2p": 27, "Sb 5p": 3, "Sb 5s": 1, "the rest": 1}, "shares_of_the_lowest_empty_state_percent": {"Sb 5p": 58, "O 2p": 19, "Co 3d": 6, "the rest": 17}}, "ground_state": {"method": "r²SCAN+U", "program": "our DFT code", "energy_above_hull_meV_per_atom": 0, "magnetic_order": "antiferromagnetic"}, "notes_on_the_results": {"notes": ["The remaining notes are on the crystal's structure and ground state.", "The crystal's structure is within 0.1 Å of space group P4_2/mbc.", "The crystal's relaxation began in space group P4_2/mbc with 28 atoms in the primitive cell, and didn't keep that symmetry.", "The electrons with a U may settle in several states, and this is the lowest that a search found in this cell."]}, "run_times": {"this_property": ["Our DFT code, r²SCAN+U single point with density of states (28 atoms, 45 k-points, 490-point k-mesh for the density of states, spin-polarised): 3.2 min on 16 vCPUs (AMD EPYC)."]}}